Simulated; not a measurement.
{"formula": "CeNiAs2", "space_group": "I4/mmm", "property": "relaxed structure and formation energy", "method": {"name": "r²SCAN", "program": "dft", "known_error": "On compounds other than oxides and halides in our tests, it missed measured formation enthalpies by 0.06 eV per atom and volumes by 1.6% on average. Its competing phases and elements may have used any of our builds. Put on one zero, their energies agreed within 0.13 meV per atom in nine of ten, but about one magnetic run in fifty ended in another state."}, "notes": ["A learned potential took the relaxation's first steps, and DFT finished it. No distortion of lower symmetry was looked for, except any that an order of spins or orbitals brings, so the crystal may be unstable against one.", "The hull is built from a list of measured and predicted phases of these elements, in the same method. Most of those were relaxed by a learned potential and then loosely by DFT, which in a few left the potential's cell as it was.", "In our tests the cohesive energies of 22 transition metals missed by 0.4 eV per atom on average, and a compound carries its elements' errors in proportion.", "The states at the Fermi level are averaged over about 0.1 eV.", "A label such as As1 counts that element's sites, in the structure's order.", "The formation energy is relative to fcc Ce, ferromagnetic fcc Ni and black As (not its usual form).", "r²SCAN leaves the 4f electron of trivalent Ce at the Fermi level, which can make an insulator a metal. A partly filled 4f shell has several states in r²SCAN, and a calculation can end in one that is up to 0.1 eV per atom above the lowest.", "r²SCAN can give a metal moments that are too large, or that the real one lacks, and can choose the wrong order.", "The moment on Ce is the spin alone, without the orbital moment, which opposes the spin and is usually larger."], "caution": "Some of these results are doubtful; see the notes after them.", "structure": {"cell": {"a": 4.036, "c": 18.977}, "sites": [["Ce", "4e", 0, 0, 0.1204], ["Ni", "4d", 0, 0.5, 0.25], ["As", "4c", 0, 0.5, 0], ["As", "4e", 0, 0, 0.3154]], "relaxed_in": "r²SCAN", "before_relaxation": {"source": "a calculated one, made by putting other elements into a structure from the Materials Project or the Crystallography Open Database and relaxing it with the learned potential PET-OMat", "space_group": "I4/mmm", "cell": {"a": 4.037, "c": 18.514}, "sites": [["Ce", "4e", 0, 0, 0.1204], ["Ni", "4d", 0, 0.5, 0.25], ["As", "4c", 0, 0.5, 0], ["As", "4e", 0, 0, 0.3215]]}}, "values": {"formation_energy_eV_per_atom": -0.983, "energy_above_hull_meV_per_atom": 47, "cohesive_energy_eV_per_atom": 4.57, "band_gap_eV": 0.0, "states_at_fermi_level_per_eV_per_atom": 1.0, "unenhanced_sommerfeld_coefficient_mJ_per_K2_per_mol_of_atoms": 2.37, "density_g_per_cm3": 7.49, "volume_Å3_per_atom": 19.32, "magnetic_order": "antiferromagnetic", "kind_of_order_is_decided_in_this_method": true, "net_moment_μB_per_formula_unit": 0.0, "dimensions_of_bonding": 3, "is_polar": false, "nearest_neighbours_Å": {"Ni–As": 2.37, "As–As": 2.85, "Ce–As": 3.05}, "neighbours": {"Ce": "8 As (4 at 3.05 and 4 at 3.10 Å) and 4 Ni at 3.18 Å [1 more As at 3.70 Å]", "Ni": "4 As at 2.37 Å, 4 Ni at 2.85 Å and 4 Ce at 3.18 Å [NiAs₄ tetrahedron, angles 106 to 117°]", "As1": "4 As at 2.85 Å and 4 Ce at 3.05 Å", "As2": "4 Ni at 2.37 Å and 4 Ce at 3.10 Å"}, "lowest_mixture_of_other_formulas": [{"formula": "CeNi2As2", "space_group": "P4/nmm", "share_of_atoms": 0.417, "formation_energy_eV_per_atom": -0.903, "structure_is_from": "the Materials Project"}, {"formula": "CeAs", "space_group": "Fm-3m", "share_of_atoms": 0.333, "formation_energy_eV_per_atom": -1.752, "structure_is_from": "the Materials Project"}, {"formula": "NiAs2", "space_group": "Pnnm", "share_of_atoms": 0.25, "formation_energy_eV_per_atom": -0.28, "structure_is_from": "the Materials Project"}], "energy_above_that_mixture_meV_per_atom": 47}, "notes_on_the_results": {"notes": ["Through its 8 As, Ce shares faces with 5 Ce, edges with 4 Ni, and corners with 8 Ce and 8 Ni. Through its 4 As, Ni shares edges with 4 Ce and 4 Ni, and corners with 8 Ce and 4 Ni (Ni–As–Ni 117°).", "Another structure of this formula, one built by analogy with a form of UNiAs₂, in space group P4/nmm, lies 1 meV per atom above the crystal, which counts as a tie, and has nearly the same volume.", "In its magnetic order, a distortion shifts atoms by up to 0.01 Å, which is averaged out in the structure that is given."]}, "run_times": {"relaxation_and_ground_state": ["r²SCAN single point, 10 runs: from 9 s (8 atoms, 64 k-points, spin-polarised) to 2.4 min (16 atoms, 128 k-points, spin-polarised, light settings) on 4 vCPUs (Intel Xeon), summing to 6.2 min.", "r²SCAN single point, 12 runs (spin-polarised): from 15 s (8 atoms, 800 k-points) to 1.8 min (32 atoms, 200 k-points) on 16 vCPUs (Intel Xeon), summing to 8.6 min.", "r²SCAN relaxation, 3 runs (spin-polarised): from 19 s (8 atoms, 243 k-points, 7 steps) to 2.3 min (32 atoms, 64 k-points, 6 steps) on 16 vCPUs (Intel Xeon), summing to 3.4 min.", "r²SCAN single point, 6 runs (8 atoms, spin-polarised): from 42 s (64 k-points) to 3.7 min (243 k-points, light settings) on 4 vCPUs (Intel Xeon), summing to 13 min.", "r²SCAN single point, 2 runs (16 atoms, 100 k-points, spin-polarised, light settings): 82 s to 6.4 min each on 16 vCPUs (Intel Xeon).", "r²SCAN single point, with its SCF unconverged (16 atoms, 100 k-points, spin-polarised, light settings): 7.8 min on 4 vCPUs (Intel Xeon).", "r²SCAN relaxation (8 atoms, 243 k-points, spin-polarised, 5 steps): 72 s on 16 vCPUs (Intel Xeon).", "r²SCAN single point with band energies (32 atoms, 200 k-points, bands at 102 k-points, spin-polarised): 2.8 min on 16 vCPUs (Intel Xeon).", "Together these used 8.1 vCPU-hours."]}}